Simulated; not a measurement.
{"material": "amorphous Hf₀.₇Ti₀.₃O₁.₄₅N₀.₃₆ on monolayer WSe₂", "family": "amorphous insulators on monolayer channels", "design": {"channel": "WSe2", "host": "Hf", "guest": "Ti", "share": 0.3, "nitrogen": 0.2}, "what": "one periodic stack of amorphous Hf₀.₇Ti₀.₃O₁.₄₅N₀.₃₆ and monolayer WSe₂, with two interfaces", "formula": "Hf30Ti13W12H8N16O66Se24", "method": "A stack is periodic, with one perfect trigonal prismatic sheet of 12 formula units between the two faces of a film of the insulator. The film was melted and quenched alone by the learned potential PET-MAD, with every mass set to 25 u, and four hydrogens on each face, which extra anions balance (two H₂O in an oxide). Restraints kept it within 21 Å, the anions apart, and each hydrogen on an anion near its face. That potential, with D3's dispersion, laid the sheet on the film and set the stack's height. Then r²SCAN+rVV10 relaxed its atoms for up to about eight steps at Γ, and r²SCAN at one other k-point lined up the sheet and the film's middle by the potentials at their atoms. The insulator's edges are medians over 6 cells of the glass alone, which PET-MAD quenched and r²SCAN relaxed. They are from PBE0 with 1/ε∞ of exact exchange, in one snapshot of PET-MAD's zero-point and 300 K vibrations. The sheet is cut from the 2H crystal, as r²SCAN+rVV10 relaxes that. Its edges are the free sheet's in HSE06, each moved as spin–orbit coupling moves r²SCAN's. The code is our DFT code, but for the crystal, the spin–orbit shifts and the glass's ε∞, which are VASP's.", "check_against_measurements": {"summary": "This method failed its check, against 20 barriers for holes by photoemission on MoS₂ and WS₂ of one or more layers. A change of insulator was 1.31 eV off (root mean square), where 0.5 was allowed and predicting no change gives 1.28. The values were 1.0 eV off, and the worst, one each of TiO₂ and ZnO, 2.5 eV. Three changes of channel on silica were 0.95 eV off, against 0.57. Six conduction edges by internal photoemission were from 0.4 eV too low to 1.4 eV too high. These figures are from before hydrogen was tethered to the anions in the melt. The channel's gap, which the barrier for electrons subtracts, is unchecked, as are the density, the permittivity and the bonds.", "properties": {}}, "caveats": ["The barriers rest on the dipoles of the film's faces, which the potential and the assumed amount of hydrogen set, and the standard errors leave that out. The potential feels no long-range field, and nothing keeps a film unpolarised. So a stack's barriers are for the film's middle, between faces whose own can differ by 2 eV. An insulator that is grown on a sheet may meet it quite differently, and its screening of the sheet's gap isn't included.", "A stack has a gap if r²SCAN gives it over 0.3 eV at its one k-point. The others are averaged in, and the mean is unsound if they are the majority.", "By our own rule, a cell is partly crystallised if its cations' strongest Bragg peak is over half a perfect crystal's. Glassy ones have 0.15 to 0.4 of it, and some lie between.", "The hybrid's gaps of these glasses can miss those of real films by about 2 eV either way. Silica's is 9.9 eV against a measured 8.9 (Afanas'ev and Stesmans, 2000).", "The quick quench leaves defects in some films, such as molecules of water, or silicon with under four anions."], "this_stack": {"electron_barrier_ev": 0.518, "hole_barrier_ev": 1.816, "r2scan_gap_at_one_k_point_ev": 1.921}, "mean_of_all_stacks": {"electron_barrier_ev": 0.679, "hole_barrier_ev": 1.654, "percent_with_a_gap": 100.0}, "partly_crystallised": false, "strongest_bragg_peak_of_the_cations": 0.3, "closest_pair_across_without_hydrogen": {"atoms": "Se–O", "angstrom": 3.09}, "hydrogens_on_no_anion": 0, "oxygens_with_two_or_more_hydrogens": 0, "quench_ps": 14.1, "structure_from_learned_potential": {"lattice_angstrom": [[11.424, 0.0, 0.0], [-5.712, 9.894, 0.0], [0.0, 0.0, 22.686]], "sites_fractional": [["W", 0.1306, 0.6542, 0.0716], ["Se", 0.798, 0.3207, 0.9988], ["Se", 0.7975, 0.3201, 0.1457], ["W", 0.2983, 0.9866, 0.0718], ["Se", 0.9639, 0.6536, 0.9988], ["Se", 0.9652, 0.6537, 0.1458], ["W", 0.1303, 0.1538, 0.0725], ["Se", 0.7974, 0.8193, 0.9996], ["Se", 0.7982, 0.8207, 0.1457], ["W", 0.2975, 0.487, 0.072], ["Se", 0.9647, 0.1537, 0.9989], ["Se", 0.9641, 0.1537, 0.146], ["W", 0.4641, 0.8201, 0.0713], ["Se", 0.1302, 0.4867, 0.9993], ["Se", 0.1301, 0.4873, 0.1445], ["W", 0.4643, 0.3197, 0.0729], ["Se", 0.1307, 0.9868, 0.9993], ["Se", 0.1313, 0.9865, 0.1447], ["W", 0.6314, 0.6538, 0.0727], ["Se", 0.2974, 0.3198, 1.0], ["Se", 0.2973, 0.3206, 0.146], ["W", 0.7986, 0.9875, 0.0721], ["Se", 0.4651, 0.6529, 0.9986], ["Se", 0.4641, 0.654, 0.1447], ["W", 0.6318, 0.1543, 0.072], ["Se", 0.2979, 0.8203, 0.9979], ["Se", 0.2972, 0.8194, 0.1443], ["W", 0.7983, 0.4869, 0.0727], ["Se", 0.4652, 0.1545, 0.999], ["Se", 0.4646, 0.1527, 0.1454], ["W", 0.964, 0.8194, 0.0724], ["Se", 0.6304, 0.4869, 0.0002], ["Se", 0.6314, 0.4867, 0.146], ["W", 0.9632, 0.3193, 0.0723], ["Se", 0.6324, 0.9873, 0.9984], ["Se", 0.6305, 0.9872, 0.1443], ["N", 0.0863, 0.3223, 0.4243], ["N", 0.5065, 0.7262, 0.683], ["N", 0.7258, 0.8862, 0.5592], ["O", 0.1854, 0.5612, 0.6232], ["O", 0.3483, 0.9365, 0.4766], ["O", 0.0739, 0.3652, 0.5577], ["O", 0.5654, 0.7065, 0.3589], ["O", 0.2999, 0.5658, 0.4937], ["O", 0.1474, 0.6735, 0.8372], ["O", 0.8074, 0.0216, 0.3477], ["O", 0.5865, 0.4659, 0.6472], ["O", 0.1662, 0.8532, 0.3654], ["Ti", 0.6321, 0.6551, 0.7129], ["Ti", 0.3387, 0.3154, 0.7137], ["O", 0.1859, 0.332, 0.3169], ["N", 0.2277, 0.9605, 0.7475], ["O", 0.4338, 0.9015, 0.3817], ["O", 0.9761, 0.3384, 0.6896], ["N", 0.7035, 0.1584, 0.435], ["N", 0.3024, 0.6395, 0.3801], ["Ti", 0.4755, 0.3055, 0.4397], ["Hf", 0.6174, 0.4784, 0.8167], ["Hf", 0.4399, 0.1088, 0.7681], ["Hf", 0.5421, 0.974, 0.4597], ["N", 0.4534, 0.9279, 0.7826], ["Ti", 0.7276, 0.7882, 0.4874], ["Ti", 0.2473, 0.3037, 0.8487], ["Hf", 0.878, 0.1631, 0.4082], ["Hf", 0.9386, 0.619, 0.3421], ["O", 0.0598, 0.5642, 0.402], ["Hf", 0.4432, 0.6088, 0.4359], ["O", 0.257, 0.5996, 0.7542], ["O", 0.1278, 0.3092, 0.7808], ["Hf", 0.2082, 0.7395, 0.5943], ["O", 0.2815, 0.097, 0.2762], ["O", 0.3872, 0.8929, 0.2729], ["O", 0.8006, 0.4204, 0.6797], ["Hf", 0.2053, 0.2436, 0.396], ["O", 0.6964, 0.826, 0.7562], ["O", 0.8156, 0.9551, 0.8771], ["Hf", 0.1262, 0.4838, 0.3361], ["Hf", 0.135, 0.0094, 0.816], ["O", 0.3107, 0.4354, 0.6694], ["Hf", 0.805, 0.8147, 0.8239], ["O", 0.5639, 0.1034, 0.6985], ["N", 0.9879, 0.6036, 0.6038], ["O", 0.4611, 0.213, 0.5071], ["O", 0.3987, 0.4131, 0.4153], ["Hf", 0.2567, 0.7922, 0.7609], ["O", 0.61, 0.6097, 0.4771], ["O", 0.2172, 0.2008, 0.4879], ["Hf", 0.7981, 0.3022, 0.7489], ["O", 0.2244, 0.4403, 0.8781], ["O", 0.296, 0.2164, 0.7861], ["N", 0.2882, 0.9662, 0.5955], ["O", 0.6599, 0.6536, 0.8599], ["O", 0.1004, 0.9116, 0.4728], ["O", 0.8989, 0.7771, 0.3242], ["Hf", 0.9187, 0.6144, 0.5126], ["O", 0.0651, 0.0543, 0.3813], ["Hf", 0.6984, 0.285, 0.5181], ["N", 0.9291, 0.4242, 0.8086], ["Hf", 0.1282, 0.4796, 0.816], ["Hf", 0.9512, 0.6183, 0.8179], ["Ti", 0.658, 0.5857, 0.5777], ["Ti", 0.3165, 0.5923, 0.6795], ["O", 0.5703, 0.8164, 0.4631], ["O", 0.7688, 0.4572, 0.3312], ["O", 0.0368, 0.6733, 0.737], ["Ti", 0.0169, 0.8812, 0.4034], ["N", 0.8401, 0.7415, 0.5371], ["Ti", 0.7838, 0.0715, 0.5804], ["O", 0.5155, 0.6161, 0.5764], ["O", 0.6235, 0.8345, 0.2668], ["Hf", 0.8963, 0.8859, 0.6023], ["N", 0.4012, 0.2014, 0.6854], ["O", 0.6494, 0.3527, 0.4304], ["O", 0.7206, 0.4729, 0.5417], ["Hf", 0.3742, 0.0258, 0.3245], ["Hf", 0.2332, 0.7643, 0.4216], ["O", 0.491, 0.4855, 0.7539], ["Hf", 0.7558, 0.8343, 0.3355], ["O", 0.3564, 0.1653, 0.3948], ["O", 0.4185, 0.8192, 0.5743], ["Hf", 0.8938, 0.6416, 0.6792], ["O", 0.1383, 0.6809, 0.5044], ["Ti", 0.7163, 0.2898, 0.3638], ["N", 0.925, 0.0901, 0.6263], ["O", 0.1055, 0.0391, 0.5763], ["O", 0.7923, 0.115, 0.7485], ["Hf", 0.1027, 0.4711, 0.4798], ["O", 0.8995, 0.1103, 0.5017], ["O", 0.2983, 0.7923, 0.6755], ["Hf", 0.9914, 0.1654, 0.7184], ["Hf", 0.4911, 0.0295, 0.6149], ["O", 0.6058, 0.0697, 0.5398], ["O", 0.9853, 0.0134, 0.7705], ["O", 0.9288, 0.6808, 0.4272], ["Hf", 0.6041, 0.938, 0.7312], ["O", 0.4406, 0.3615, 0.8731], ["O", 0.6368, 0.9741, 0.6399], ["O", 0.1623, 0.1755, 0.6833], ["O", 0.5691, 0.1704, 0.3241], ["O", 0.7831, 0.5116, 0.8751], ["O", 0.833, 0.857, 0.4213], ["O", 0.0479, 0.5719, 0.289], ["O", 0.5868, 0.2361, 0.6014], ["O", 0.8239, 0.2661, 0.5842], ["O", 0.8911, 0.3063, 0.3512], ["O", 0.1386, 0.1445, 0.8785], ["O", 0.0159, 0.8486, 0.6594], ["Hf", 0.2635, 0.0465, 0.5159], ["N", 0.7764, 0.6274, 0.7599], ["Hf", 0.2012, 0.0228, 0.6639], ["O", 0.293, 0.591, 0.2692], ["Ti", 0.5513, 0.7838, 0.6008], ["O", 0.9896, 0.8184, 0.8423], ["Hf", 0.0729, 0.1917, 0.5433], ["Hf", 0.4331, 0.7658, 0.3129], ["O", 0.8989, 0.4277, 0.4944], ["N", 0.751, 0.7102, 0.6467], ["N", 0.619, 0.3057, 0.7728], ["O", 0.3439, 0.0689, 0.8551], ["Ti", 0.5947, 0.32, 0.6708], ["Ti", 0.9773, 0.4198, 0.6185], ["H", 0.2313, 0.3346, 0.2807], ["H", 0.6493, 0.9064, 0.2382], ["H", 0.2588, 0.5968, 0.2309], ["H", 0.2223, 0.0597, 0.2428], ["H", 0.4307, 0.2734, 0.882], ["H", 0.3597, 0.0089, 0.8794], ["H", 0.773, 0.5621, 0.907], ["H", 0.8853, 0.0485, 0.8767]]}, "structure_after_r2scan": {"lattice_angstrom": [[11.424, 0.0, 0.0], [-5.712, 9.894, 0.0], [0.0, 0.0, 22.686]], "sites_fractional": [["W", 0.119, 0.6488, 0.071], ["Se", 0.7861, 0.3154, 0.9973], ["Se", 0.7857, 0.3147, 0.1456], ["W", 0.2869, 0.9816, 0.0714], ["Se", 0.9528, 0.6486, 0.9978], ["Se", 0.9532, 0.6482, 0.1454], ["W", 0.1189, 0.1484, 0.0718], ["Se", 0.7863, 0.8137, 0.9977], ["Se", 0.787, 0.8148, 0.1449], ["W", 0.2863, 0.4822, 0.071], ["Se", 0.9532, 0.1485, 0.9976], ["Se", 0.9515, 0.1474, 0.1452], ["W", 0.4523, 0.8144, 0.0703], ["Se", 0.1181, 0.4813, 0.9979], ["Se", 0.1178, 0.4808, 0.144], ["W", 0.4524, 0.3143, 0.0724], ["Se", 0.1194, 0.9815, 0.9981], ["Se", 0.1195, 0.9811, 0.1448], ["W", 0.6201, 0.6485, 0.0713], ["Se", 0.2858, 0.3145, 0.999], ["Se", 0.2855, 0.3158, 0.1457], ["W", 0.7867, 0.9811, 0.0708], ["Se", 0.4532, 0.6476, 0.9967], ["Se", 0.4543, 0.6491, 0.1438], ["W", 0.62, 0.1495, 0.0712], ["Se", 0.2859, 0.8152, 0.9968], ["Se", 0.2856, 0.8139, 0.1443], ["W", 0.7865, 0.4813, 0.0718], ["Se", 0.4531, 0.1493, 0.998], ["Se", 0.4533, 0.1477, 0.1455], ["W", 0.9526, 0.8143, 0.0715], ["Se", 0.6187, 0.4808, 0.9989], ["Se", 0.62, 0.482, 0.1456], ["W", 0.951, 0.3138, 0.0713], ["Se", 0.6202, 0.9822, 0.9971], ["Se", 0.6189, 0.9819, 0.1435], ["N", 0.0892, 0.3094, 0.4359], ["N", 0.5089, 0.7261, 0.6823], ["N", 0.7282, 0.8891, 0.5587], ["O", 0.1859, 0.5637, 0.6235], ["O", 0.3522, 0.9369, 0.4768], ["O", 0.0802, 0.3682, 0.5584], ["O", 0.5735, 0.7118, 0.3574], ["O", 0.295, 0.6056, 0.48], ["O", 0.1489, 0.6717, 0.8374], ["O", 0.8113, 0.0231, 0.3497], ["O", 0.5998, 0.4759, 0.6511], ["O", 0.1728, 0.8488, 0.3702], ["Ti", 0.6332, 0.6545, 0.7129], ["Ti", 0.3357, 0.3168, 0.716], ["O", 0.1825, 0.333, 0.3182], ["N", 0.2302, 0.9614, 0.747], ["O", 0.4415, 0.9024, 0.3813], ["O", 0.9797, 0.3386, 0.6916], ["N", 0.7069, 0.164, 0.4365], ["N", 0.3146, 0.6437, 0.3701], ["Ti", 0.4797, 0.3112, 0.441], ["Hf", 0.6177, 0.4775, 0.8183], ["Hf", 0.4393, 0.1093, 0.7699], ["Hf", 0.5466, 0.9782, 0.4599], ["N", 0.4544, 0.9284, 0.7842], ["Ti", 0.7273, 0.7864, 0.4863], ["Ti", 0.2484, 0.301, 0.8505], ["Hf", 0.8795, 0.1647, 0.4098], ["Hf", 0.9467, 0.6248, 0.3421], ["O", 0.0728, 0.5645, 0.401], ["Hf", 0.4484, 0.6154, 0.4298], ["O", 0.2584, 0.5995, 0.7543], ["O", 0.1361, 0.3119, 0.7801], ["Hf", 0.2087, 0.742, 0.5947], ["O", 0.2783, 0.0897, 0.2798], ["O", 0.3942, 0.9003, 0.2717], ["O", 0.8072, 0.4211, 0.6811], ["Hf", 0.2098, 0.2428, 0.3958], ["O", 0.6914, 0.8218, 0.7587], ["O", 0.8214, 0.9559, 0.877], ["Hf", 0.1381, 0.4959, 0.3302], ["Hf", 0.1341, 0.0071, 0.8159], ["O", 0.3166, 0.4399, 0.6688], ["Hf", 0.8045, 0.812, 0.8249], ["O", 0.5596, 0.0995, 0.6998], ["N", 0.9861, 0.6009, 0.6047], ["O", 0.4708, 0.214, 0.507], ["O", 0.3976, 0.4165, 0.4153], ["Hf", 0.2596, 0.7922, 0.7614], ["O", 0.6114, 0.6116, 0.4699], ["O", 0.2326, 0.2044, 0.487], ["Hf", 0.8014, 0.3014, 0.7506], ["O", 0.2235, 0.4363, 0.8796], ["O", 0.2973, 0.2135, 0.7876], ["N", 0.2926, 0.9695, 0.5965], ["O", 0.661, 0.6512, 0.8617], ["O", 0.0999, 0.9133, 0.4765], ["O", 0.9068, 0.7794, 0.3239], ["Hf", 0.9188, 0.6167, 0.5125], ["O", 0.0721, 0.0527, 0.3813], ["Hf", 0.6985, 0.2859, 0.5191], ["N", 0.9325, 0.4237, 0.8096], ["Hf", 0.1318, 0.4793, 0.8168], ["Hf", 0.9543, 0.6188, 0.819], ["Ti", 0.6646, 0.5885, 0.5801], ["Ti", 0.3182, 0.5946, 0.6796], ["O", 0.5732, 0.8198, 0.4618], ["O", 0.7781, 0.461, 0.3312], ["O", 0.0387, 0.6757, 0.7378], ["Ti", 0.0256, 0.8814, 0.4054], ["N", 0.837, 0.74, 0.5381], ["Ti", 0.7885, 0.074, 0.5807], ["O", 0.5242, 0.6196, 0.5724], ["O", 0.6384, 0.8415, 0.2652], ["Hf", 0.9009, 0.8904, 0.602], ["N", 0.4035, 0.2085, 0.6868], ["O", 0.6524, 0.3584, 0.4298], ["O", 0.7185, 0.473, 0.5416], ["Hf", 0.3787, 0.0249, 0.327], ["Hf", 0.2459, 0.7548, 0.4246], ["O", 0.4923, 0.4855, 0.7554], ["Hf", 0.7651, 0.8378, 0.3359], ["O", 0.3638, 0.1708, 0.3954], ["O", 0.4197, 0.817, 0.5748], ["Hf", 0.8957, 0.6439, 0.6806], ["O", 0.1318, 0.6861, 0.5064], ["Ti", 0.7213, 0.2939, 0.3646], ["N", 0.9246, 0.0889, 0.6281], ["O", 0.1114, 0.0489, 0.5755], ["O", 0.7923, 0.113, 0.749], ["Hf", 0.0962, 0.4684, 0.4808], ["O", 0.8972, 0.1079, 0.5026], ["O", 0.3022, 0.7934, 0.676], ["Hf", 0.9919, 0.165, 0.7187], ["Hf", 0.4948, 0.0316, 0.616], ["O", 0.6092, 0.0708, 0.5407], ["O", 0.9858, 0.0104, 0.7695], ["O", 0.9316, 0.679, 0.4272], ["Hf", 0.6041, 0.9363, 0.7319], ["O", 0.4415, 0.3569, 0.8745], ["O", 0.6388, 0.9741, 0.6405], ["O", 0.1631, 0.1773, 0.6842], ["O", 0.5742, 0.1723, 0.3257], ["O", 0.784, 0.5082, 0.8749], ["O", 0.839, 0.8571, 0.4219], ["O", 0.0558, 0.5817, 0.2866], ["O", 0.5907, 0.2378, 0.604], ["O", 0.8291, 0.2717, 0.5834], ["O", 0.8982, 0.3094, 0.354], ["O", 0.135, 0.1415, 0.8785], ["O", 0.0216, 0.8485, 0.6569], ["Hf", 0.2695, 0.0475, 0.5163], ["N", 0.7773, 0.6276, 0.7607], ["Hf", 0.203, 0.0264, 0.6642], ["O", 0.2993, 0.6, 0.262], ["Ti", 0.5552, 0.7862, 0.6004], ["O", 0.9906, 0.817, 0.8428], ["Hf", 0.0798, 0.1991, 0.5363], ["Hf", 0.4443, 0.7739, 0.3068], ["O", 0.8992, 0.431, 0.492], ["N", 0.7568, 0.7181, 0.6481], ["N", 0.622, 0.3073, 0.7718], ["O", 0.3421, 0.0646, 0.8564], ["Ti", 0.5974, 0.3225, 0.6739], ["Ti", 0.9777, 0.4224, 0.6212], ["H", 0.22, 0.3259, 0.281], ["H", 0.669, 0.915, 0.2373], ["H", 0.2621, 0.6146, 0.2262], ["H", 0.2105, 0.0461, 0.2498], ["H", 0.4318, 0.2689, 0.8837], ["H", 0.3578, 0.0032, 0.8799], ["H", 0.7751, 0.5601, 0.9066], ["H", 0.8931, 0.0481, 0.8808]]}, "definitions": "The barrier for holes is the channel's valence edge less the insulator's, and that for electrons is the insulator's conduction edge less the channel's. By our own rule, the glass's valence edge passes over one filled level for every 20 anions, which in oxides usually puts it 0.2 to 0.7 eV under the highest, and with nitrogen can put it further. Its conduction edge passes over up to as many empty levels that are spread over fewer than ten atoms.", "run_times": ["r²SCAN and HSE06 on the channel in our DFT code, 2 runs (3 to 12 atoms): 24 to 45 s each on 16 vCPUs (AMD EPYC, Intel Xeon).", "melt, quench and vibrations of the glass with PET-MAD, 6 runs (104 atoms): 2,166 to 2,610 s each on 4 vCPUs (AMD EPYC).", "r²SCAN relaxation of the glass in our DFT code, 6 runs (104 atoms): 320 to 1,186 s each on 16 vCPUs (AMD EPYC, Intel Xeon).", "levels of the glass in our DFT code, once with HSE06 and twice with dielectric-dependent PBE0, 6 runs (104 atoms): 427 to 773 s each on 16 vCPUs (AMD EPYC, Intel Xeon).", "melt and quench of the film with PET-MAD, 16 runs (133 atoms): 2,144 to 3,457 s each on 4 vCPUs (AMD EPYC).", "relaxation of the sheet on the film with PET-MAD and D3, 16 runs (169 atoms): 366 to 717 s each on 4 vCPUs (AMD EPYC).", "r²SCAN+rVV10 relaxation of the stack in our DFT code, 16 runs (169 atoms): 132 to 255 s each on 16 vCPUs (AMD EPYC, Intel Xeon)."]}